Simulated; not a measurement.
{"formula": "IO2F", "space_group": "P2_12_12_1", "property": "Seebeck coefficient against doping and temperature", "of": {"carriers": "holes"}, "method": {"name": "Boltzmann equation at a constant relaxation time, on r²SCAN's bands with spin–orbit coupling and without rVV10", "program": "The DFT code and BoltzTraP2 26.3.1", "known_error": "In our only tests with gaps over 1 eV in r²SCAN, on three oxides and TiCoSb, whose gaps reach 2.2 eV, it fell short of all 14 measured coefficients, typically by a third."}, "notes": ["BoltzTraP2 interpolated the bands from 131 k-points that symmetry leaves distinct, and misses further points near the edges by about 2 meV.", "Each mass is that of one parabolic band with as many holes and the same conductivity or Seebeck coefficient.", "The values without an axis are for grains of all orientations side by side.", "While one sign of carrier conducts, the coefficient depends on how the relaxation time changes with energy, and not on its length. The second set of values has scattering in proportion to the density of states, which in doped crystals missed measurements by more, nearly always falling short, and sometimes had the wrong sign.", "Doping only moves the Fermi level in the static crystal's bands, which is crude at 10²¹ per cm³. Phonon drag and polarons are left out, and whether the crystal can be so doped or so heated isn't calculated.", "The remaining notes are on the crystal's structure and ground state.", "The gap of a halide in r²SCAN+rVV10 is typically 25 to 35% too narrow, by our tests.", "With spin–orbit coupling a gap in r²SCAN+rVV10 is usually too narrow, so it needn't be nearer the real one than the gap without."], "caution": "Some of these results are doubtful; see the notes after them.", "structure": {"cell": {"a": 5.341, "b": 5.613, "c": 7.572}, "sites": [["I", "4a", 0.2092, 0.1071, 0.1677], ["O", "4a", 0.0696, 0.4479, 0.2567], ["O", "4a", 0.1031, 0.1682, 0.9488], ["F", "4a", 0.1313, 0.1793, 0.5808]], "relaxed_in": "r²SCAN+rVV10", "starting_structure": "a measured one from the Crystallography Open Database"}, "values": {"net_doping_per_cm3": [1e+18, 1e+19, 1e+20, 1e+21], "seebeck_coefficient_microvolt_per_K": {"300 K": [644, 447, 257, 99], "600 K": [742, 544, 347, 162], "900 K": [789, 590, 393, 200]}, "seebeck_coefficient_with_scattering_by_density_of_states_microvolt_per_K": {"300 K": [555, 358, 175, 50], "600 K": [668, 470, 275, 104], "900 K": [727, 529, 332, 146]}, "seebeck_coefficient_by_axis_microvolt_per_K": {"a": {"300 K": [644, 446, 256, 99], "600 K": [734, 536, 339, 150], "900 K": [774, 576, 378, 182]}, "b": {"300 K": [650, 453, 264, 109], "600 K": [756, 558, 361, 177], "900 K": [802, 604, 406, 212]}, "c": {"300 K": [634, 436, 245, 76], "600 K": [716, 518, 321, 133], "900 K": [766, 568, 371, 179]}}, "conductivity_over_relaxation_time_1e18_per_ohm_m_s": {"300 K": [0.012, 0.12, 1.1, 9.6], "600 K": [0.0091, 0.091, 0.9, 8.0], "900 K": [0.0071, 0.071, 0.71, 6.4]}, "conductivity_over_relaxation_time_by_axis_1e18_per_ohm_m_s": {"a": {"300 K": [0.0085, 0.085, 0.83, 7.0], "600 K": [0.0065, 0.065, 0.64, 5.6], "900 K": [0.0048, 0.048, 0.48, 4.2]}, "b": {"300 K": [0.017, 0.17, 1.7, 15], "600 K": [0.015, 0.15, 1.5, 14], "900 K": [0.012, 0.12, 1.2, 12]}, "c": {"300 K": [0.0089, 0.089, 0.86, 6.4], "600 K": [0.006, 0.06, 0.58, 4.7], "900 K": [0.0042, 0.042, 0.41, 3.5]}}, "fermi_level_below_the_valence_band_top_eV": {"300 K": [-0.12, -0.06, 0.0, 0.1], "600 K": [-0.32, -0.2, -0.08, 0.07], "900 K": [-0.54, -0.36, -0.18, 0.02]}, "conductivity_mass_in_electron_masses": {"300 K": [2.4, 2.4, 2.5, 2.9], "600 K": [3.1, 3.1, 3.1, 3.5], "900 K": [3.9, 4.0, 4.0, 4.4]}, "seebeck_mass_in_electron_masses": {"300 K": [3.2, 3.2, 3.3, 3.6], "600 K": [3.4, 3.4, 3.4, 3.4], "900 K": [3.3, 3.3, 3.3, 3.2]}, "highest_power_factor_over_relaxation_time_1e10_W_per_m_K2_s": {"300 K": 10, "600 K": 21, "900 K": 26}, "doping_at_that_power_factor_per_cm3": {"300 K": 5e+20, "600 K": 9e+20, "900 K": 1e+21}, "seebeck_coefficient_at_that_power_factor_microvolt_per_K": {"300 K": 141, "600 K": 168, "900 K": 200}, "gap_of_these_bands_eV": 3.11}, "ground_state": {"method": "r²SCAN+rVV10", "program": "dft", "energy_above_hull_meV_per_atom": 0, "magnetic_order": "none"}, "notes_on_the_results": {"notes": ["The bands have a gap of 3.11 eV, against a gap of 3.41 eV without spin–orbit coupling.", "Within 0.3 eV of their top, the valence bands have maxima at the zone-boundary point k = (0, 0, 0.5) (one valley), at the zone-boundary point k = (0, 0, 0.5) (one valley, 0.03 eV lower) and at the zone-boundary point k = (0.5, 0, 0) (one valley, in one spin–orbit branch, 0.26 eV lower). Here k is in the reciprocal axes of the conventional cell. Valleys with a barrier of under 15 meV between them count as one. Where the coupling parts the spins, a valley that is named for a point may lie beside it.", "The highest power factor is sought among the dopings of 10¹⁷ to 10²¹ per cm³ that give the coefficient the carriers' own sign, and leave the Fermi level within 0.5 eV of the gap. At 900 K it is still rising at one of those limits.", "The remaining notes are on the crystal's structure and ground state.", "An estimate puts this formula's other structure higher. It rests on a stored DFT result in the DFT code's r²SCAN, shifted by a fit to the scale of the DFT code's r²SCAN+rVV10. Only the shift depends on a structure that a learned potential relaxed."]}, "run_times": {"this_property": ["r²SCAN single point, 2 runs (16 atoms): 10 s (36 k-points) and 49 s (180 k-points) on 4 vCPUs (AMD EPYC).", "r²SCAN single point with band energies (16 atoms, 36 k-points, bands at 73 k-points): 13 s on 16 vCPUs (AMD EPYC).", "r²SCAN single point with band energies, 2 runs (16 atoms, 36 k-points): 15 s (bands at 7 k-points) and 21 s (bands at 8 k-points) on 4 vCPUs (AMD EPYC).", "r²SCAN+SOC single point with band energies, 3 runs (16 atoms, 36 k-points): from 16 s (bands at 25 k-points) to 35 s (bands at 96 k-points) on 16 vCPUs (AMD EPYC), summing to 71 s.", "BoltzTraP2, band interpolation and Boltzmann transport (16 atoms, 26 bands, 131 irreducible k-points): 7 s on 4 vCPUs (AMD EPYC).", "BoltzTraP2, band interpolation and search for valleys (16 atoms, 26 bands, 131 irreducible k-points): 2 s on 4 vCPUs (AMD EPYC).", "Together these used 29 vCPU-minutes."]}}